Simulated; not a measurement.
{"formula": "Ca3AuZn2", "space_group": "P4/mmm", "property": "orbital make-up of the electronic states", "method": {"name": "r²SCAN, with Löwdin's projections of the states", "program": "our DFT code", "known_error": "In our tests on 61 crystals, our DFT code and VASP agreed within 0.05 eV on a centre and 1 point on a share nine times in ten, but another choice of orbitals often changes a share by 10 to 60% of itself, and typically moves a centre by 0.1 eV, or by 0.3 for an early metal's d and 0.7 for a metal's p."}, "notes": ["Our DFT code projects the states on free atoms' orbitals, made orthogonal by Löwdin's method, and our own script averages over energy, so counts and shares are approximate.", "A shell's centre is the mean energy of the middle 80% of its filled states, over all its element's atoms, and its marks are the means around their 10% and 90% points. Its count includes its share of the bonds, so a formally empty shell has one too.", "In our tests against measurement (in arXiv:1505.05245 and arXiv:2007.11150), r²SCAN put the d states of Zn and Cd 1.6 to 3.2 eV too high.", "Energies are from the Fermi level, and states are counted down to −12 eV, or −17 for Zn 3d. A shell may have gaps between its marks, so its centre is a mean and needn't be a level. Weight in a distant band can pull a mark far out, and the centre too.", "Densities of states are of both spins, and are converged to about 5%, except beside narrow peaks and in dips. Those at the Fermi level are averaged over about 0.1 eV, so beside a steep edge they take in its tail.", "The empty d shell of Ca is projected on for the shares, and not for the counts.", "The d shell of Ca is wide enough to take in part of the neighbours' states, so its weight at the Fermi level can be too high.", "These states are calculated without spin–orbit coupling, which would split Au 5d."], "caution": "Some of these results are doubtful; see the notes after them.", "values": {"filled_shells": {"Au 5d": {"electrons_per_atom": 9.9, "centre_eV": -4.67, "lower_mark_eV": -5.1, "upper_mark_eV": -4.1}, "Zn 3d": {"electrons_per_atom": 10.0, "centre_eV": -7.18, "lower_mark_eV": -7.2, "upper_mark_eV": -7.1}}, "states_at_the_fermi_level_per_eV_per_atom": 0.64, "mean_states_per_eV_per_atom_in_ranges_from_the_fermi_level": {"−1.5 to 0 eV": 0.49, "−0.3 to 0 eV": 0.72, "0 to 0.3 eV": 0.59, "0 to 1.5 eV": 0.5}, "shares_at_the_fermi_level_percent": {"Ca 3d": 50, "Au 5d": 1, "the rest": 49}, "states_at_the_fermi_level_per_eV_per_atom_of_its_element": {"Ca 3d": 0.63, "Au 5d": 0.045, "Zn 3d": 0.006}}, "structure": {"cell": {"a": 3.646, "c": 10.844}, "sites": [["Ca", "1a", 0, 0, 0], ["Ca", "2g", 0, 0, 0.3374], ["Au", "1d", 0.5, 0.5, 0.5], ["Zn", "2h", 0.5, 0.5, 0.1649]], "relaxed_in": "r²SCAN", "starting_structure": "a calculated one from the Alexandria database"}, "ground_state": {"method": "r²SCAN", "program": "our DFT code", "energy_above_hull_meV_per_atom": 60, "magnetic_order": "none"}, "notes_on_the_results": {"notes": ["Within 1.5 eV of the Fermi level the density of states, per eV and atom and averaged over about 0.1 eV, is highest (0.79) at −0.30 eV. Within 1.5 eV of the Fermi level it is lowest (0.20) at the lower end of that range.", "The rest of the states lies in shells that aren't named, such as most elements' outer s, or in no orbital, as between the atoms. At the Fermi level it is so large that the named shells are a poor description. Most metals' empty p shells aren't projected on, so their neighbours' counts and shares take in part of that weight."]}, "run_times": {"this_property": ["Our DFT code, r²SCAN single point with density of states, 2 runs (6 atoms, 400 k-points, 1,944-point k-mesh for the density of states): 28 s each on 4 vCPUs (AMD EPYC).", "Of these, the runs added for the analysis of the shells (methods run: r²SCAN) used 1.9 vCPU-minutes.", "Of these, the runs added for the analysis of the Fermi level (methods run: r²SCAN) used 1.9 vCPU-minutes.", "A calculation may also rest on runs that weren't added for it."]}}